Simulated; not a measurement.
{"formula": "BaV2F12", "space_group": "C2", "property": "large polarons", "method": {"name": "r²SCAN+rVV10, by Fröhlich's model and Feynman's solution of it, from the band masses, the Born charges and the vibrations at Γ, with the response to a field in r²SCAN", "program": "dft", "known_error": "In our tests on six simple semiconductors and halides, the electrons' coupling lay within 20% of the value that follows from measurements in five (listed by Devreese, arXiv:cond-mat/0004497) and was half of it in CuCl (whose measured phonon we took from memory), and holes, edges of d or f bands and compounds of Pb, Bi or Po weren't tested."}, "notes": ["Masses are in electron masses, at the polar phonons' energy from each band edge, and α is the Fröhlich coupling. The model leaves out short-range forces, which can trap a carrier whatever its α.", "Here k is in the reciprocal vectors of the cell that is given.", "The remaining notes are on the crystal's structure and ground state.", "The gap of a halide in r²SCAN+rVV10 is typically 25 to 35% too narrow, by our tests."], "caution": "Some of these results are doubtful; see the notes after them.", "values": {"electron_frohlich_coupling": null, "electron_polaron_binding_meV": null, "electron_polaron_mass_m_e": null, "hole_frohlich_coupling": 16.2, "hole_polaron_binding_meV": null, "hole_polaron_mass_m_e": null, "mean_longitudinal_polar_phonon_meV": 42}, "structure": {"cell": {"a": 4.798, "b": 9.317, "c": 9.569, "beta": 100.89}, "sites": [["Ba", "2a", 0, 0, 0], ["V", "4c", 0.0091, 0.3045, 0.7324], ["F", "4c", 0.0845, 0.4492, 0.1508], ["F", "4c", 0.1315, 0.1642, 0.6443], ["F", "4c", 0.1946, 0.9138, 0.281], ["F", "4c", 0.2116, 0.3752, 0.4126], ["F", "4c", 0.2343, 0.2402, 0.9044], ["F", "4c", 0.2412, 0.6986, 0.787]], "relaxed_in": "r²SCAN+rVV10", "starting_structure": "a guess, made by putting other elements into another crystal's structure, and relaxing or resizing it with learned potentials"}, "ground_state": {"method": "r²SCAN+rVV10", "program": "dft", "energy_above_hull_meV_per_atom": 0, "magnetic_order": "none"}, "notes_on_the_results": {"notes": ["ε∞ is 2.50 and ε₀ is 5.75, and 1/ε∞ − 1/ε₀, as a mean over directions, is 0.225. The longitudinal polar modes that screen most lie between 12 and 99 meV. One mean stands for them only roughly.", "Electrons, at the zone-boundary point k = (0, 0, 0.5): the conductivity mass is 15, and α uses ⟨√m⟩² = 19, over 2 bands. Summed over the polar modes, α is 18.48, and with a mean phonon of 43 meV the length √(ħ/2mω) is 2.2 Å. The polaron is bound by 1690 meV, and its mass is 72000. With the band's anisotropy, the coupling is taken to add to the polaron's mass as α = 22.79 would in a round band. The bands' mixing, which is left out, would make the polaron heavier. By direction and band, the masses run from about 7.7 to 110 or more, so one mass stands for them only roughly. The polaron's binding and mass are unsure, since so strongly coupled a carrier may well trap itself and hop, which a large polaron's model doesn't describe. None of these numbers for the electrons counts as a value, since in r²SCAN+rVV10 another valley at a point near k = (0.5, 0.5, 0), or a flat stretch of the band, lies within 0.05 eV of their edge, and the model leaves that out.", "Holes, at the zone-boundary point k = (0, 0, 0.5): the conductivity mass is 11, and α uses ⟨√m⟩² = 14. Summed over the polar modes, α is 16.18, and with a mean phonon of 43 meV the length √(ħ/2mω) is 2.5 Å. The polaron is bound by 1330 meV, and its mass is 29000. With the band's anisotropy, the coupling is taken to add to the polaron's mass as α = 19.74 would in a round band. By direction and band, the masses run from about 7.1 to 98 or more, so one mass stands for them only roughly. The polaron's binding and mass count as no value, since so strongly coupled a carrier may well trap itself and hop, which a large polaron's model doesn't describe.", "The stiffness against its softest strain is too small, or too uncertain, to tell whether the structure is mechanically stable.", "The remaining notes are on the crystal's structure and ground state.", "The crystal's relaxation began in space group P1 with 15 atoms in the primitive cell, and ended within 0.03 Å of the higher symmetry of space group C2."]}, "run_times": {"this_property": ["r²SCAN+rVV10 finite-difference Γ-point phonons with their ground state (15 atoms, 60 k-points): 3.0 min on 16 vCPUs (AMD EPYC).", "r²SCAN DFPT permittivity and Born charges with their ground state (15 atoms, 60 k-points, further k-points of its own for the field's response): 21 s on 16 vCPUs (AMD EPYC).", "r²SCAN+rVV10 single point with band energies, 4 runs (15 atoms, 60 k-points): from 10 s (bands at 44 k-points) to 23 s (bands at 189 k-points) on 16 vCPUs (AMD EPYC), summing to 55 s.", "Together these used 68 vCPU-minutes."]}}